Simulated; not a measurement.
{"material": "TaB", "space_group": "Cmcm (63)", "method": "Plane-wave PAW DFT in our DFT code, on a perfect, fully ordered crystal, which may really be disordered, or stable only at another pressure or temperature. The main method, r²SCAN, relaxed it at 0 K within its space group, and searched its primitive cell for a lower electronic or magnetic state. Its Fermi surface is in r²SCAN, PBEsol, LAK (the meta-GGA of Lebeda, Aschebrock and Kümmel), HSE06 and r²SCAN with spin–orbit coupling, all from that structure and any moments, with no further search. Spin–orbit coupling is left out unless it's named. The interpolated bands were cut into sheets at a row of energies, for a thermal mean at 295 K, and Chambers's formula was summed over the electrons' semiclassical orbits on them, without magnetic breakdown. Except in any section on phonons, the scattering isn't calculated. Every state is assumed to have either the same mean free path λ or the same relaxation time, whose size then cancels from the weak-field Hall coefficient.", "definitions": "The Hall tensor R is that of E = (R B) × J, and is negative for electrons. Its mean is a third of its trace. The Hall density is 1/|eR|, from that mean, and counts the carriers only for a single round pocket. ρλ is the resistivity times an equal path, and its mean is that of the mean conductivity. The Hall mobility is the size of the mean R over the mean resistivity, so in an anisotropic metal it mixes directions. It's left out where the anisotropy is extreme, or puts it above the mobility for every choice of axes. The ballistic conductance is per area of the named plane. x lies along a, y in the plane of a and b, and z at right angles to both.", "tests": "Our tests, as shares of a Hall tensor's largest component (or of 0.5e-10 m³/C, if that is more), for assumed scattering: in the main method, finer meshes and sheets moved about 4,000 metals' tensors at 0 K by a median 0.3%, about one in 100 by over 10%, and the worst by 56%. Our own sum over the triangles stands in for the orbits where the usual sheets failed, where ρλ differs over tenfold between directions, or where the tensors at 0 and 295 K lie very far apart. In PBEsol, VASP with BoltzTraP2 repeated 131 cells of up to 8 atoms within a median 2.5% for equal paths and 5% for equal times, though a tenth were over about 20% off, and the worst 73%. The finer settings moved the mean transverse magnetoresistance at 100 T nm by a median 0.3% of itself and up to 20%, where it's over 0.001%. HSE06's k-mesh is twice as coarse as the others', and neither it nor the phonons' meshes were tested.", "lab_check": "Our Hall coefficients missed their lab check, which was fixed beforehand for equal paths. In 15 nonmagnetic compounds at room temperature, two of them silicides and none an aluminide, the main method's differed from the measured ones by a median 59%, with one sign wrong, and 5 of 14 elements' signs were wrong too. For equal times the compounds' differed by 57%, with no sign wrong. With the phonons' own scattering they differed by 39%, with no sign wrong, in the 14 that gave a value. Most of the measurements are of films or were read off figures, and three doubtful ones were left out. Other studies of three of our worst misses, which we looked for only afterwards, differ from those used by up to tenfold and lie nearer to ours, so these figures may overstate our errors up to twofold.", "series": ["The B–Ta system: Hall coefficients", "Crystals in Cmcm with 2 B and 2 X in the primitive cell: Hall coefficients"], "with_the_phonons'_scattering": {"method": "The linearised Boltzmann equation was solved at 295 K, at each functional's own 0 K lattice and without spin–orbit coupling, with harmonic phonons and their couplings from density-functional perturbation theory. It leaves out thermal expansion, anharmonicity, defects and all other scattering. The mean free path is ρλ over the resistivity, averaged over three axes.", "by_method": {"r²SCAN": {"Hall_coefficient_1e-10_m3_C": {"field along a": -5.59, "field along b": -3.42, "field along c": -8.49, "mean": -5.83}, "resistivity_uohm_cm": {"along a": 11.6, "along b": 8.05, "along c": 7.72, "mean": 8.82}, "mean_free_path_nm": 16.5, "Hall_mobility_cm2_V_s": 66.0, "cell_lengths_A": [3.277, 8.683, 3.155]}, "PBEsol": {"Hall_coefficient_1e-10_m3_C": {"field along a": -5.18, "field along b": -3.08, "field along c": -7.97, "mean": -5.41}, "resistivity_uohm_cm": {"along a": 10.8, "along b": 7.63, "along c": 7.29, "mean": 8.32}, "mean_free_path_nm": 17.0, "Hall_mobility_cm2_V_s": 65.0, "cell_lengths_A": [3.264, 8.647, 3.144]}, "RPBE": {"Hall_coefficient_1e-10_m3_C": {"field along a": -5.42, "field along b": -3.54, "field along c": -8.49, "mean": -5.82}, "resistivity_uohm_cm": {"along a": 12.4, "along b": 8.67, "along c": 8.28, "mean": 9.48}, "mean_free_path_nm": 15.4, "Hall_mobility_cm2_V_s": 61.0, "cell_lengths_A": [3.308, 8.759, 3.179]}}, "the_resistivity's_lab_check": "This method missed its lab check. At room temperature the main method differed from the measured phonon-limited resistivities of 10 compounds by a factor of 1.6 on average (7 too low). Studies of one compound can differ by 70%. It differed from 16 less certain values, most of which include defects' resistance, by a factor of 1.9 on average (15 too low)."}, "Hall_coefficient_at_295_K_for_assumed_scattering_1e-10_m3_C": {"r²SCAN": {"equal_mean_free_paths": {"field along a": -5.66, "field along b": -4.16, "field along c": -8.92, "mean": -6.25}, "equal_relaxation_times": {"field along a": -5.3, "field along b": -4.72, "field along c": -9.6, "mean": -6.54}}, "PBEsol": {"equal_mean_free_paths": {"field along a": -5.42, "field along b": -3.99, "field along c": -8.55, "mean": -5.99}, "equal_relaxation_times": {"field along a": -5.04, "field along b": -4.51, "field along c": -9.2, "mean": -6.25}}, "LAK": {"equal_mean_free_paths": {"field along a": -5.8, "field along b": -4.41, "field along c": -9.18, "mean": -6.46}, "equal_relaxation_times": {"field along a": -5.49, "field along b": -5.08, "field along c": -10.0, "mean": -6.87}}, "HSE06": {"equal_mean_free_paths": {"field along a": -5.92, "field along b": -4.36, "field along c": -9.1, "mean": -6.46}, "equal_relaxation_times": {"field along a": -5.54, "field along b": -4.75, "field along c": -9.86, "mean": -6.72}}, "r²SCAN with spin–orbit coupling": {"equal_mean_free_paths": {"field along a": -6.78, "field along b": -4.53, "field along c": -10.7, "mean": -7.33}, "equal_relaxation_times": {"field along a": -6.06, "field along b": -3.4, "field along c": -11.4, "mean": -6.95}}}, "its_mean_for_equal_paths": {"sign": "All 5 methods with a value have it negative, though they share that assumption.", "range_across_methods_1e-10_m3_C": 1.34, "as_percent_of_their_mean_size": 21.0}, "from_that_mean": {"r²SCAN": {"sign": "as of electrons", "Hall_density_1e22_per_cm3": 0.999, "Hall_density_per_atom": 0.112, "Hall_mobility_for_each_nm_of_path_cm2_V_s": 4.3}, "PBEsol": {"sign": "as of electrons", "Hall_density_1e22_per_cm3": 1.04, "Hall_density_per_atom": 0.117, "Hall_mobility_for_each_nm_of_path_cm2_V_s": 4.2}, "LAK": {"sign": "as of electrons", "Hall_density_1e22_per_cm3": 0.966, "Hall_density_per_atom": 0.108, "Hall_mobility_for_each_nm_of_path_cm2_V_s": 4.39}, "HSE06": {"sign": "as of electrons", "Hall_density_1e22_per_cm3": 0.966, "Hall_density_per_atom": 0.108, "Hall_mobility_for_each_nm_of_path_cm2_V_s": 4.39}, "r²SCAN with spin–orbit coupling": {"sign": "as of electrons", "Hall_density_1e22_per_cm3": 0.851, "Hall_density_per_atom": 0.0955, "Hall_mobility_for_each_nm_of_path_cm2_V_s": 4.37}}, "by_band_in_r²SCAN_for_equal_paths": {"about": "The bands near the Fermi level, upwards in energy, but for those with next to no part. Two that a screw axis sticks together on a face of the zone count as one.", "bands": [{"percent_of_the_conductivity": 32.5, "part_of_the_mean_Hall_coefficient_1e-10_m3_C": 1.29}, {"percent_of_the_conductivity": 67.5, "part_of_the_mean_Hall_coefficient_1e-10_m3_C": -7.54}]}, "magnetoresistance": {"about": "The rise of the resistivity in a field, in % and to no finer than 0.001, for equal paths. It depends only on the field times the path. A mean is over fields and currents along x, y and z. These values have no lab check.", "transverse_mean": {"r²SCAN": {"100 T nm": 1.4, "1000 T nm": 49.0}, "PBEsol": {"100 T nm": 1.3, "1000 T nm": 48.0}, "LAK": {"100 T nm": 1.4, "1000 T nm": 50.0}, "HSE06": {"100 T nm": 1.5, "1000 T nm": 50.0}, "r²SCAN with spin–orbit coupling": {"100 T nm": 1.3, "1000 T nm": 50.0}}, "longitudinal_mean": {"r²SCAN": {"100 T nm": 0.9, "1000 T nm": 27.0}, "PBEsol": {"100 T nm": 0.86, "1000 T nm": 27.0}, "LAK": {"100 T nm": 0.91, "1000 T nm": 27.0}, "HSE06": {"100 T nm": 0.92, "1000 T nm": 27.0}, "r²SCAN with spin–orbit coupling": {"100 T nm": 0.78, "1000 T nm": 23.0}}, "in_r²SCAN_at_100_T_nm": {"field along x": {"current along x": 1.2, "current along y": 1.6, "current along z": 1.3}, "field along y": {"current along x": 1.9, "current along y": 0.7, "current along z": 1.5}, "field along z": {"current along x": 1.1, "current along y": 0.98, "current along z": 0.8}}}, "Fermi_surface": {"r²SCAN": {"rho_lambda_1e-16_ohm_m2": {"along a": 19.2, "along b": 13.0, "along c": 12.9, "mean": 14.5}, "mean_speed_1e5_m_s": 7.83, "ballistic_conductance_1e15_S_m2": {"(001)": 0.56, "(100)": 0.446, "(010)": 0.554, "(110)": 0.462, "(101)": 0.489, "(011)": 0.561, "(111)": 0.496}}, "PBEsol": {"rho_lambda_1e-16_ohm_m2": {"along a": 18.7, "along b": 12.8, "along c": 12.7, "mean": 14.3}, "mean_speed_1e5_m_s": 7.48, "ballistic_conductance_1e15_S_m2": {"(001)": 0.57, "(100)": 0.455, "(010)": 0.563, "(110)": 0.472, "(101)": 0.497, "(011)": 0.571, "(111)": 0.504}}, "LAK": {"rho_lambda_1e-16_ohm_m2": {"along a": 19.5, "along b": 13.2, "along c": 13.1, "mean": 14.7}, "mean_speed_1e5_m_s": 7.95, "ballistic_conductance_1e15_S_m2": {"(001)": 0.553, "(100)": 0.439, "(010)": 0.545, "(110)": 0.456, "(101)": 0.483, "(011)": 0.555, "(111)": 0.49}}, "HSE06": {"rho_lambda_1e-16_ohm_m2": {"along a": 19.5, "along b": 13.2, "along c": 13.0, "mean": 14.7}, "mean_speed_1e5_m_s": 8.71, "ballistic_conductance_1e15_S_m2": {"(001)": 0.554, "(100)": 0.438, "(010)": 0.545, "(110)": 0.455, "(101)": 0.483, "(011)": 0.555, "(111)": 0.49}}, "r²SCAN with spin–orbit coupling": {"rho_lambda_1e-16_ohm_m2": {"along a": 22.1, "along b": 15.2, "along c": 14.8, "mean": 16.8}, "mean_speed_1e5_m_s": 7.14, "ballistic_conductance_1e15_S_m2": {"(001)": 0.485, "(100)": 0.383, "(010)": 0.478, "(110)": 0.399, "(101)": 0.426, "(011)": 0.487, "(111)": 0.432}}}, "at_0_K": {"Hall_coefficient_1e-10_m3_C": {"r²SCAN": {"equal_mean_free_paths": {"field along a": -5.7, "field along b": -4.02, "field along c": -8.93, "mean": -6.21}, "equal_relaxation_times": {"field along a": -5.31, "field along b": -4.71, "field along c": -9.58, "mean": -6.53}}}, "largest_change_of_a_component_with_finer_meshes_and_sheets_in_r²SCAN": {"equal_mean_free_paths": {"1e-10_m3_C": 0.01, "percent_of_the_largest_component": 0.1}, "equal_relaxation_times": {"1e-10_m3_C": 0.01, "percent_of_the_largest_component": 0.1}}}, "copper_calculated_likewise": {"Hall_coefficient_at_295_K_1e-10_m3_C": {"with_the_phonons'_scattering": {"r²SCAN": -0.399, "PBEsol": -0.389, "RPBE": -0.477}, "equal_mean_free_paths": {"r²SCAN": -0.357, "PBEsol": -0.358, "LAK": -0.35, "HSE06": -0.375}, "equal_relaxation_times": {"r²SCAN": -0.452, "PBEsol": -0.453, "LAK": -0.444, "HSE06": -0.472}}, "transverse_magnetoresistance_at_100_T_nm_percent": {"r²SCAN": 0.027, "PBEsol": 0.027, "LAK": 0.027, "HSE06": 0.028}}, "structure_in_r²SCAN": {"conventional_cell": {"lengths_A": [3.2774, 8.6827, 3.1545], "angles_deg": [90.0, 90.0, 90.0]}, "primitive_vectors_A": [[1.6387, -4.3414, 0.0], [1.6387, 4.3414, 0.0], [0.0, 0.0, 3.1545]], "fractional_sites": [["Ta", 0.8546, 0.1454, 0.25], ["Ta", 0.1454, 0.8546, 0.75], ["B", 0.56, 0.44, 0.25], ["B", 0.44, 0.56, 0.75]]}, "run_times": ["r²SCAN relaxation of the crystal, with a search for lower electronic states, in our DFT code (4 atoms): 129 s on 32 vCPUs (AMD EPYC 9755).", "r²SCAN Fermi sheets at 295 K, with their orbits in a magnetic field, in our DFT code (4 atoms): 151 s on 16 vCPUs (AMD EPYC).", "r²SCAN Fermi sheets at 0 K, with their orbits in a magnetic field, in our DFT code, 2 runs (4 atoms): 52 to 98 s each on 16 vCPUs (Intel Xeon).", "PBEsol Fermi sheets at 295 K, with their orbits in a magnetic field, in our DFT code (4 atoms): 171 s on 16 vCPUs (AMD EPYC 9755).", "LAK Fermi sheets at 295 K, with their orbits in a magnetic field, in our DFT code (4 atoms): 153 s on 16 vCPUs (Intel Xeon).", "HSE06 Fermi sheets at 295 K, with their orbits in a magnetic field, in our DFT code (4 atoms): 112 s on 16 vCPUs (Intel Xeon).", "r²SCAN with spin–orbit coupling Fermi sheets at 295 K, with their orbits in a magnetic field, in our DFT code (4 atoms): 116 s on 16 vCPUs (Intel Xeon).", "r²SCAN phonons and their Hall coefficient, in our DFT code (4 atoms): 928 s on 32 vCPUs (AMD EPYC).", "PBEsol relaxation of the crystal, with a search for lower electronic states, in our DFT code (4 atoms): 47 s on 32 vCPUs (AMD EPYC).", "PBEsol phonons and their Hall coefficient, in our DFT code (4 atoms): 1,111 s on 32 vCPUs (AMD EPYC).", "RPBE relaxation of the crystal, with a search for lower electronic states, in our DFT code (4 atoms): 280 s on 32 vCPUs (Intel Xeon).", "RPBE phonons and their Hall coefficient, in our DFT code (4 atoms): 3,827 s on 32 vCPUs (Intel Xeon)."]}